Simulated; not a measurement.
{"formula": "HgCl", "space_group": "I4/mmm", "property": "the electronic and static permittivities, Born charges and optical vibrations at Γ", "method": {"name": "the dielectric response, starting from the crystal as relaxed in r²SCAN+rVV10", "program": "our DFT code", "run_in": "r²SCAN+rVV10", "as_run": ["Our DFT code calculated the response to a field by perturbation theory in r²SCAN, and the vibrations at Γ from displacements in r²SCAN+rVV10, for the relaxed crystal."], "by_quantity": ["birefringence: r²SCAN, of the electrons alone, at long wavelengths; in size", "electronic permittivity: r²SCAN", "refractive index: r²SCAN, of the electrons alone, at long wavelengths"], "in_general": "Perturbation theory gives the electronic permittivity and, except in most magnets, the Born charges. Where it can't take the ground state's functional, another stands in. Harmonic vibrations give the ions' part. Against measurements, r²SCAN's electronic permittivity was typically 5% off (HSE06's 2%), at worst 31% high or 66% low, and the top frequency 3%. Across 120 crystals, r²SCAN's static permittivity was typically 4% off below 20, and 21% above. Our DFT code gives the electrons' response and force constants. A repeat uses VASP. Our own scripts take slopes where runs give only forces or Berry phases, impose symmetry and sum rules, find the modes, and apply Gonze and Lee's formulas."}, "notes": ["Our DFT code calculated the response to a field by perturbation theory in r²SCAN, and the vibrations at Γ from displacements in r²SCAN+rVV10, for the relaxed crystal."], "structure": {"cell": {"a": 4.411, "c": 11.014}, "sites": [["Hg", "4e", 0, 0, 0.1161], ["Cl", "4e", 0, 0, 0.3389]], "relaxed_in": "r²SCAN+rVV10", "starting_structure": "a measured one from the Crystallography Open Database"}, "values": {"electronic_permittivity": "4.88 (in r²SCAN)", "static_permittivity": 12.3, "refractive_index": "2.209 (in r²SCAN)", "birefringence": "0.586 (in r²SCAN)", "lowest_optical_vibration_at_Γ_in_cm⁻¹": 41, "highest_vibration_at_Γ_without_the_longitudinal_shift_in_cm⁻¹": 266, "highest_vibration_at_Γ_with_the_longitudinal_shift_in_cm⁻¹": 276}, "notes_on_the_results": {"notes": ["Electronic permittivity ε∞, with the ions held: 3.99 in the plane of a and b and 6.67 along c, with a mean of 4.88. Well below the gap and above the vibrations, the mean gives a refractive index of 2.209, and the birefringence is 0.586, with the higher index for a field along c.", "Born charges in e, as means over directions: Hg +1.71 (principal values +1.37, +1.37 and +2.40), Cl −1.71 (principal values −2.40, −1.37 and −1.37).", "Static permittivity, with the ions free and the cell held: 13.4 in the plane of a and b and 10.2 along c, with a mean of 12.3. Of the 7.44 that the ions add to the mean, 6.26 comes from the vibration at 78 cm⁻¹ (kinetic energy 85% Cl and 15% Hg) and 1.18 from that at 223 cm⁻¹ (85% Cl and 15% Hg). The polar vibrations' mean frequency, weighted by what each adds and taken over inverse squares, is 84 cm⁻¹.", "Optical vibrations at Γ, without the longitudinal shift, in cm⁻¹: 41 (×2), 78* (×2), 142 (×2), 161, 223*, 266. Those marked * are infrared-active. The lowest one's kinetic energy is 99% Hg, and the highest one's 71% Cl and 29% Hg. With the field that a long polar wave brings, the highest frequency in any direction is 276 cm⁻¹, and that vibration's kinetic energy is 85% Cl and 15% Hg."]}, "run_times": {"this_calculation": ["Our DFT code, r²SCAN+rVV10 finite-difference Γ-point phonons with their ground state (4 atoms, 75 k-points): 3.0 min on 4 vCPUs (Intel Xeon).", "Our DFT code, r²SCAN DFPT permittivity and Born charges with their ground state (4 atoms, 75 k-points, 144-point k-mesh for the field's response in a reduced basis): 5.2 min on 4 vCPUs (Intel Xeon).", "Together these used 33 vCPU-minutes."]}}